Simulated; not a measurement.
{"formula": "Zr5C3N2", "space_group": "R-3m", "property": "phonon-limited electrical resistivity", "method": {"name": "Harmonic phonons and their coupling to the electrons by linear response in r²SCAN, without spin–orbit coupling, and then the Boltzmann equation, whose result our own script scales to the converged plasma energy", "program": "dft", "known_error": "In our tests it gave 0.35 to 1.6 times the measured resistivities of 37 compounds, and typically 0.85 times."}, "notes": ["The mesh of phonons stands for a supercell 13 Å wide. The electrons' smearing of 0.4 eV, with which the phonons were calculated, can hide a weak charge-density wave. For the sums over the Fermi surface, the phonons and their coupling were interpolated onto a much denser mesh.", "The resistivity that is given without an axis is the inverse of the conductivity's mean over directions, the mean free path is a mean too, and the plasma energy a root mean square.", "In our tests on 20 superconductors, λ in r²SCAN was typically 1.5 times the value inferred from experiment."], "caution": "Some of these results are doubtful; see the notes after them.", "values": {"resistivity_300K_microohm_cm": 13, "resistivity_by_axis_300K_microohm_cm": {"a": 12, "c": 19}, "resistivity_rise_300K_percent_per_K": 0.48, "resistivity_77K_microohm_cm": 0.81, "resistivity_of_8nm_wire_along_best_of_three_axes_300K_microohm_cm": 27, "current_weighted_mean_free_path_300K_nm": 11, "drude_lifetime_300K_fs": 12, "electronic_thermal_conductivity_by_wiedemann_franz_300K_W_per_m_K": 55, "plasma_energy_eV": 5.6, "plasma_energy_by_axis_eV": {"a": 6.1, "c": 4.6}, "root_mean_square_fermi_speed_1e6_m_per_s": 0.88, "states_of_both_spins_at_fermi_level_per_eV_per_atom": 0.2, "electron_phonon_coupling_lambda": 0.39, "transport_electron_phonon_coupling": 0.47, "phonon_energy_below_which_half_of_the_transport_coupling_lies_meV": 35, "phonon_energy_below_which_half_of_the_resistivity_at_77K_lies_meV": 23}, "structure": {"cell": {"a": 3.296, "c": 40.453}, "sites": [["Zr", "3a", 0, 0, 0], ["Zr", "6c", 0, 0, 0.1994], ["Zr", "6c", 0, 0, 0.3995], ["C", "3b", 0, 0, 0.5], ["C", "6c", 0, 0, 0.2988], ["N", "6c", 0, 0, 0.1002]], "relaxed_in": "r²SCAN", "starting_structure": "a calculated one, made by putting other elements into a structure from the Materials Project or the Crystallography Open Database and relaxing it with the learned potential PET-OMat"}, "ground_state": {"method": "r²SCAN", "program": "dft", "energy_above_hull_meV_per_atom": 8, "magnetic_order": "none"}, "notes_on_the_results": {"notes": ["In μΩ cm, the resistivity is 1207 times the transport coupling, λ_tr, over the square of the plasma energy in eV, times 0.77 for how fully 300 K excites the phonons, and times 0.96 for the rest: the current favours the states that scatter least, and the bands change within kT of the Fermi level. The rise with temperature and the value at 77 K are by Ziman's formula, which at 77 K lay 10 to 80% above the full Boltzmann equation in our tests.", "The wire is a square one along a, the best of three directions at right angles, whose walls scatter every electron diffusely. Wires in other directions may differ: in our two tests on cubic metals, they gave up to 7% more in NiAl, and about twice as much in ReO₃.", "The mean free path isn't scaled to the converged plasma energy, and its convergence with the mesh for the Fermi surface wasn't checked. With an eighth of the points on the mesh for the Fermi surface, the resistivity comes out 1% lower, and the wire's differs by under 1%. The full mesh's density of states is within 3% of the converged one. The phonons' own mesh wasn't refined. At q = (0, 0, 1.5) and q = (0.5, 0, 0.5) in the reciprocal axes of the cell that is given, where a distortion would double the primitive cell, the phonons are merely interpolated, so an instability there could be missed."]}, "run_times": {"this_property": ["r²SCAN single point, 2 runs (10 atoms): 6 s (100 k-points) and 20 s (675 k-points) on 4 vCPUs (Intel Xeon).", "r²SCAN relaxation (10 atoms, 361 k-points, 4 steps): 4 s on 16 vCPUs (AMD EPYC).", "r²SCAN DFPT electron–phonon coupling with its ground state, Boltzmann resistivity and Eliashberg equations (10 atoms, 432 k-points, 16-point q-mesh, 8,192-point fine k- and q-mesh): 37 min on 60 vCPUs (Intel Xeon).", "Together these used 37 vCPU-hours."]}}